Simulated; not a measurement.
{"formula": "CsNa2Pb2Br7", "space_group": "I4/mmm", "property": "relaxed structure and formation energy", "method": {"name": "r²SCAN+rVV10", "program": "dft"}, "notes": ["A learned potential took the relaxation's first steps, and DFT finished it. No distortion of lower symmetry was looked for, except any that an order of spins or orbitals brings, so the crystal may be unstable against one.", "The values with spin–orbit coupling rest on a further run, with no atom moved. All the others leave it out. In our tests on four compounds of Pb, formation energies lay 0.12 eV per atom below measured enthalpies on average without the coupling, and 0.03 below with it.", "The hull is built from a list of measured and predicted phases of these elements, in the same method. Most of those were relaxed by a learned potential and then loosely by DFT, which in a few left the potential's cell as it was.", "Without spin–orbit coupling, which lowers free atoms of Tl, Pb, Bi and Po, the cohesive energy is too high.", "A label such as Br1 counts that element's sites, in the structure's order.", "The formation energy is relative to bcc Cs, bcc Na, fcc Pb and solid Br₂.", "Our list of phases has no other structure of this formula, so none was compared.", "Without spin–orbit coupling, the gap in r²SCAN+rVV10 of a halide of Tl or Pb is typically about 10% too narrow.", "With spin–orbit coupling a gap in r²SCAN+rVV10 is usually too narrow, so it needn't be nearer the real one than the gap without."], "values": {"formation_energy_eV_per_atom": -1.455, "energy_above_hull_meV_per_atom": 42, "cohesive_energy_eV_per_atom": 3.09, "band_gap_eV": 2.32, "gap_is_direct": true, "least_direct_gap_eV": 2.32, "density_g_per_cm3": 4.65, "volume_Å3_per_atom": 34.29, "magnetic_order": "none", "formation_energy_with_spin_orbit_eV_per_atom": -1.408, "band_gap_with_spin_orbit_eV": 1.35, "least_direct_gap_with_spin_orbit_eV": 1.35, "dimensions_of_bonding": 3, "is_polar": false, "nearest_neighbours_Å": {"Pb–Br": 2.92, "Na–Br": 2.97, "Cs–Br": 4.09}, "neighbours": {"Cs": "12 Br (8 at 4.09 and 4 at 4.20 Å) [CsBr₁₂ cuboctahedron]", "Na": "6 Br (4 at 2.97 and 2 at 3.02 Å) [NaBr₆ octahedron]", "Pb": "6 Br (1 at 2.92, 4 at 2.97 and 1 at 3.02 Å) [PbBr₆ octahedron]", "Br1": "2 Pb at 2.92 Å (180° apart) and 4 Cs at 4.20 Å", "Br2": "4 Na at 2.97 Å and 1 Pb at 3.02 Å", "Br3": "2 Pb at 2.97 Å, 1 Na at 3.02 Å and 2 Cs at 4.09 Å"}, "lowest_mixture_of_other_formulas": [{"formula": "CsPb2Br5", "space_group": "I4/mcm", "share_of_atoms": 0.667, "formation_energy_eV_per_atom": -1.345, "structure_is_from": "the Materials Project"}, {"formula": "NaBr", "space_group": "Fm-3m", "share_of_atoms": 0.333, "formation_energy_eV_per_atom": -1.8, "structure_is_from": "the Materials Project"}], "energy_above_that_mixture_meV_per_atom": 42}, "structure": {"cell": {"a": 5.938, "c": 23.34}, "sites": [["Cs", "2a", 0, 0, 0], ["Na", "4d", 0, 0.5, 0.25], ["Pb", "4e", 0, 0, 0.3749], ["Br", "2b", 0, 0, 0.5], ["Br", "4e", 0, 0, 0.2455], ["Br", "8g", 0, 0.5, 0.1207]], "relaxed_in": "r²SCAN+rVV10", "before_relaxation": {"source": "a calculated one from the Alexandria database", "space_group": "Imm2", "cell": {"a": 6.048, "b": 24.247, "c": 6.05}, "sites": [["Cs", "2a", 0, 0, 0], ["Na", "4d", 0, 0.2502, 0.481], ["Pb", "4d", 0, 0.3769, 0.9822], ["Br", "2b", 0, 0.5, 0.9696], ["Br", "4d", 0, 0.1228, 0.4816], ["Br", "4d", 0, 0.252, 0.9811], ["Br", "4d", 0, 0.3774, 0.4814]]}}, "notes_on_the_results": {"notes": ["The crystal's relaxation began in space group Imm2 with 12 atoms in the primitive cell, and ended within 0.03 Å of the higher symmetry of space group I4/mmm.", "Through its 6 Br, Na shares edges with 4 Na and 4 Pb, and corners with 4 Na (Na–Br–Na 176°). Through its 6 Br, Pb shares edges with 4 Na, and corners with 5 Pb (Pb–Br–Pb 176 to 180°). That count leaves out Cs.", "No moments survive from a start with parallel spins.", "The band gap is direct, at the zone-boundary point k = (0.5, 0.5, 0). Here k is in the reciprocal axes of the conventional cell."], "on_the_method": {"known_error": "On compounds with a large volume per atom in our tests, it missed measured formation enthalpies by 0.06 eV per atom and volumes by 1.7% on average. Its competing phases and elements may have used any of our builds. Put on one zero, their energies agreed within 0.13 meV per atom in nine of ten, but about one magnetic run in fifty ended in another state."}}, "run_times": {"relaxation_and_ground_state": ["The learned potential PET-MAD, first guess at the structure, which DFT may not use (12 atoms): 21 s on 4 vCPUs (Intel Xeon).", "r²SCAN+rVV10 single point, 2 runs (12 atoms): 6 s (24 k-points) and 24 s (25 k-points, spin-polarised) on 4 vCPUs.", "r²SCAN+rVV10 relaxation, 2 runs (12 atoms, 25 k-points): 9 s (2 steps) and 19 s (8 steps) on 4 vCPUs (AMD EPYC).", "r²SCAN+rVV10 relaxation (12 atoms, 100 k-points, 2 steps): 7 s on 16 vCPUs (AMD EPYC).", "r²SCAN+rVV10 single point with band energies (12 atoms, 25 k-points, bands at 60 k-points): 14 s on 16 vCPUs (Intel Xeon).", "r²SCAN+rVV10 single point with band energies, 2 runs (12 atoms, 25 k-points): 11 s (bands at 15 k-points) and 13 s (bands at 23 k-points) on 4 vCPUs (AMD EPYC).", "r²SCAN+rVV10+SOC single point with band energies, 2 runs (12 atoms, 24 k-points): 17 s (with a search for the band edges over many further k-points) and 18 s (bands at 10 k-points) on 16 vCPUs (Intel Xeon).", "Together these used 22 vCPU-minutes."]}}